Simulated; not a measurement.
{"formula": "La5PtAg4", "space_group": "P4/mmm", "property": "optical response and colour of a metal", "method": {"name": "r²SCAN", "program": "dft", "known_error": "In our tests on 21 metals, its reflectance near 633 nm missed the measured one by 4 percentage points in the median, but by 19 to 28 in copper, TiN and AuAl₂, and in an earlier test by 38 in VN."}, "notes": ["The spectrum is that of independent particles, without local fields or spin–orbit coupling. The free electrons' damping isn't calculated, but taken as 0.1 eV. The transitions between bands are smeared by 0.1 eV, and their lifetimes, which would smooth peaks and dips, are left out.", "A reflectance is a flat surface's at normal incidence, and the colour is that of its mirror reflection in daylight. They and ε are means over polarisations. The film is free-standing and has that mean ε, and the sunlight is AM1.5G. The sphere is far smaller than the wavelength, and a value for a range is a mean over photon energy. The dip is the lowest clear local minimum from 390 to 750 nm, and its place is only rough.", "r²SCAN puts the filled d bands of Ag too high, so any transitions from them begin too low, in a true metal by some tenths of an eV. r²SCAN misplaces the f levels of La, so the transitions from or to them are unreliable.", "The lowest plasmon is taken as the first energy at which ε₁ rises through zero with an ε₂ under 2, or under 5 if that zero is sharp. The strongest peak of energy loss can lie far higher. Over 8 eV ε₁ often grazes zero, so the plasmon can be many eV wide, and another zero could have counted. Its energy hasn't been tested against measurement."], "values": {"unscreened_plasma_energy_of_free_electrons_eV": 4.3, "least_unscreened_plasma_energy_over_polarisations_eV": 3.76, "polarisation_of_plasmon_and_onset": "across c", "lowest_plasmon_eV": 10.64, "interband_onset_eV": null, "reflectance_percent": {"450 nm": 45, "550 nm": 54, "633 nm": 47, "650 nm": 48}, "permittivity_at_633_nm": {"ε1": -0.91, "ε2": 12}, "dip_in_reflectance": {"wavelength_nm": 610, "reflectance_percent": 46}, "interband_ε2": {"0.5 eV": 57, "0.75 eV": 27, "1 eV": 20, "1.25 eV": 15, "1.5 eV": 14, "2 eV": 12, "3 eV": 7.5, "5 eV": 6.3}, "plasmonic_quality_−ε1/ε2_at_633_nm": 0.08, "colour_CIELAB": {"L*": 77, "a*": -9, "b*": 7, "C*": 11}, "sunlight_absorbed_by_an_opaque_piece_percent": 42, "daylight_through_a_10_nm_film_percent": 33, "width_of_hyperbolic_range_eV": 0.0, "absorption_of_a_small_sphere_in_water_um2_per_um3": {"400 to 700 nm": 26, "700 to 1350 nm": 8.4}, "mean_interband_ε2_from_800_to_2500_nm": 23}, "structure": {"cell": {"a": 3.776, "c": 19.004}, "sites": [["La", "1a", 0, 0, 0], ["La", "2g", 0, 0, 0.204], ["La", "2g", 0, 0, 0.4108], ["Pt", "1d", 0.5, 0.5, 0.5], ["Ag", "2h", 0.5, 0.5, 0.102], ["Ag", "2h", 0.5, 0.5, 0.3028]], "relaxed_in": "r²SCAN", "starting_structure": "a calculated one from the Alexandria database"}, "ground_state": {"method": "r²SCAN", "program": "dft", "energy_above_hull_meV_per_atom": 37, "magnetic_order": "none"}, "notes_on_the_results": {"notes": ["The free electrons' plasma energy is 4.30 eV (4.5 across c and 3.8 along c). The plasmon is given for light polarised across c, where the crystal conducts best. That polarisation's ε₁ first rises through zero at 2.04 eV, but with an ε₂ of 13 that is too damped to count as a plasmon. The lowest zero that is sharp, or has little loss, is the plasmon at 10.64 eV.", "Up to 8 eV, the mean ε₂ of the transitions between bands has a local peak of 8.6 at 5.4 eV. For light polarised across c, the ε₂ of the transitions between bands is already over 1 at 0.3 eV, the lowest energy that is looked at, so no onset is given. A clear window, in which it stays under 1 just above the plasmon, is looked for only where the plasmon lies under 5 eV.", "Between 0.5 and 5 eV, a small sphere of it in water absorbs with its most prominent peak at 4.96 eV, where its cross-section for each volume is 60 μm² per μm³ and ε is 0.21 + 6.0i for the polarisation that absorbs most. The sphere's plasmon needs ε₁ near −3.5 and a small ε₂.", "From 4.20 eV to 4.38 eV, ε₁ is negative for one polarisation and positive for another, and that is the widest of several such stretches. But to count as hyperbolic it has to be larger in size than ε₂ in both, and no such range is 0.05 eV wide. Within that stretch it comes nearest at 4.32 eV, where ε is 1.1 + 7.1i across c and −0.18 + 7.0i along c."]}, "run_times": {"this_property": ["r²SCAN single point with independent-particle optics (10 atoms, 256 k-points, 128-point k-mesh for the optics, 218 bands, k·p interpolation between the k-points): 2.4 min on 4 vCPUs (Intel Xeon)."]}}